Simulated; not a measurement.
{"material": "amorphous Be₀.₆La₀.₄O₁.₀₃N₀.₁₁ on GaN", "family": "amorphous insulators on GaN and silicon carbide", "design": {"channel": "GaN", "host": "Be", "guest": "La", "share": 0.4, "nitrogen": 0.1}, "what": "one periodic stack of amorphous Be₀.₆La₀.₄O₁.₀₃N₀.₁₁ and GaN(0001), with two interfaces", "formula": "Be35Ga120La23H18N127O68", "method": "Quenched from the melt with the learned potential PET-MAD, and partly relaxed in r²SCAN with the channel's inner planes held. The barriers use this stack's line-up, HSE06 edges for the channel, and dielectric-dependent PBE0 edges for the vibrating glass. The channel is two mirrored halves, whose backs are capped with hydrogen and face each other across a gap.", "check_against_measurements": {"summary": "Barriers for holes were compared with 18 photoemission values from three groups, mostly of simple oxides on GaN. A change of insulator within one group's values was 0.63 eV off, against 1.03 eV for predicting no change, but among the metal oxides alone it was hardly better than predicting no change. Barriers for electrons failed the same check (1.6 eV off, no better than no change), and oxynitrides, the interface's own dipole and the other properties are unchecked.", "properties": {"barrier for holes": {"bar": "missed, with an error in a change of 0.63 eV, where 0.5 was allowed and predicting no change gives 1.03", "least_change_taken_as_resolved": "0.65 eV"}}, "failed": {"barrier for electrons": "an error in a change of 1.63 eV, against a bar of 0.50 and 1.60 for predicting no change"}}, "known_limit": "Against 12 measured cases on GaN and SiC, ten of this method's conduction edges were within about 0.8 eV, as often high as low. MgO's was about 3 eV too low, and that of an oxide of Al and Ti 1.5 eV too high. So a change in the barrier for electrons between insulators was no better than predicting none.", "caveats": ["By our own rule, a cell is partly crystallised if its cations' strongest Bragg peak is over half a perfect crystal's. Glassy ones have 0.15 to 0.4 of it, and some lie between.", "The hybrid's gaps of these glasses can miss those of real films by about 2 eV either way. Silica's is 9.9 eV against a measured 8.9 (Afanas'ev and Stesmans, 2000), and MgO's barriers on GaN are 2.3 eV for holes and 0.1 for electrons, against a measured 1.2 and 2.8 (Supardan and colleagues, 2019)."], "quench_ps": 13.8, "partly_crystallised": false, "strongest_bragg_peak_of_the_cations": 0.179, "barriers_ev": {"electrons": 1.669, "holes": 0.321}, "r2scan_gap_at_one_k_point_ev": 1.678, "largest_force_left_ev_angstrom": 0.582, "structure_from_learned_potential": {"lattice_angstrom": [[9.567, 5.524, 0.0], [-9.567, 5.524, 0.0], [0.0, 0.0, 46.279]], "sites_fractional": [["Ga", 0.997, 0.504, 0.6077], ["Ga", 0.16, 0.8358, 0.6051], ["Ga", 0.9939, 0.0031, 0.6054], ["Ga", 0.1676, 0.3342, 0.6061], ["Ga", 0.3286, 0.6655, 0.6041], ["Ga", 0.3302, 0.1688, 0.6034], ["Ga", 0.4918, 0.4977, 0.6066], ["Ga", 0.6596, 0.8295, 0.608], ["Ga", 0.4947, 0.9929, 0.6058], ["Ga", 0.6663, 0.3405, 0.6071], ["Ga", 0.8332, 0.6685, 0.6047], ["Ga", 0.8253, 0.1648, 0.6057], ["N", 0.1614, 0.6681, 0.5924], ["N", 0.3307, 0.9998, 0.5925], ["N", 0.1609, 0.1667, 0.5917], ["N", 0.3294, 0.4987, 0.5911], ["N", 0.4969, 0.8302, 0.5914], ["N", 0.5, 0.3371, 0.5919], ["N", 0.662, 0.664, 0.5937], ["N", 0.8255, 0.9984, 0.5917], ["N", 0.6596, 0.1677, 0.5936], ["N", 0.8332, 0.502, 0.5919], ["N", 0.9952, 0.8377, 0.5915], ["N", 0.9977, 0.3348, 0.5946], ["Ga", 0.1655, 0.6664, 0.5501], ["Ga", 0.3333, 0.9997, 0.55], ["Ga", 0.1654, 0.1666, 0.5496], ["Ga", 0.3332, 0.4996, 0.5495], ["Ga", 0.5004, 0.8331, 0.5498], ["Ga", 0.5011, 0.3348, 0.55], ["Ga", 0.6657, 0.6665, 0.5506], ["Ga", 0.8319, 0.9993, 0.55], ["Ga", 0.6656, 0.167, 0.5506], ["Ga", 0.8335, 0.4999, 0.55], ["Ga", 0.9994, 0.8341, 0.5496], ["Ga", 0.9999, 0.3338, 0.5509], ["N", 0.0, 0.5, 0.5363], ["N", 0.1667, 0.8333, 0.5363], ["N", 0.0, 0.0, 0.5363], ["N", 0.1667, 0.3333, 0.5363], ["N", 0.3333, 0.6667, 0.5363], ["N", 0.3333, 0.1667, 0.5363], ["N", 0.5, 0.5, 0.5363], ["N", 0.6667, 0.8333, 0.5363], ["N", 0.5, 0.0, 0.5363], ["N", 0.6667, 0.3333, 0.5363], ["N", 0.8333, 0.6667, 0.5363], ["N", 0.8333, 0.1667, 0.5363], ["Ga", 0.0, 0.5, 0.494], ["Ga", 0.1667, 0.8333, 0.494], ["Ga", 0.0, 0.0, 0.494], ["Ga", 0.1667, 0.3333, 0.494], ["Ga", 0.3333, 0.6667, 0.494], ["Ga", 0.3333, 0.1667, 0.494], ["Ga", 0.5, 0.5, 0.494], ["Ga", 0.6667, 0.8333, 0.494], ["Ga", 0.5, 0.0, 0.494], ["Ga", 0.6667, 0.3333, 0.494], ["Ga", 0.8333, 0.6667, 0.494], ["Ga", 0.8333, 0.1667, 0.494], ["N", 0.1667, 0.6667, 0.4802], ["N", 0.3333, 1.0, 0.4802], ["N", 0.1667, 0.1667, 0.4802], ["N", 0.3333, 0.5, 0.4802], ["N", 0.5, 0.8333, 0.4802], ["N", 0.5, 0.3333, 0.4802], ["N", 0.6667, 0.6667, 0.4802], ["N", 0.8333, 1.0, 0.4802], ["N", 0.6667, 0.1667, 0.4802], ["N", 0.8333, 0.5, 0.4802], ["N", 0.0, 0.8333, 0.4802], ["N", 1.0, 0.3333, 0.4802], ["Ga", 0.1667, 0.6667, 0.4379], ["Ga", 0.3333, 1.0, 0.4379], ["Ga", 0.1667, 0.1667, 0.4379], ["Ga", 0.3333, 0.5, 0.4379], ["Ga", 0.5, 0.8333, 0.4379], ["Ga", 0.5, 0.3333, 0.4379], ["Ga", 0.6667, 0.6667, 0.4379], ["Ga", 0.8333, 1.0, 0.4379], ["Ga", 0.6667, 0.1667, 0.4379], ["Ga", 0.8333, 0.5, 0.4379], ["Ga", 0.0, 0.8333, 0.4379], ["Ga", 1.0, 0.3333, 0.4379], ["N", 0.0, 0.5, 0.4241], ["N", 0.1667, 0.8333, 0.4241], ["N", 0.0, 0.0, 0.4241], ["N", 0.1667, 0.3333, 0.4241], ["N", 0.3333, 0.6667, 0.4241], ["N", 0.3333, 0.1667, 0.4241], ["N", 0.5, 0.5, 0.4241], ["N", 0.6667, 0.8333, 0.4241], ["N", 0.5, 0.0, 0.4241], ["N", 0.6667, 0.3333, 0.4241], ["N", 0.8333, 0.6667, 0.4241], ["N", 0.8333, 0.1667, 0.4241], ["Ga", 0.0, 0.5, 0.3818], ["Ga", 0.1667, 0.8333, 0.3818], ["Ga", 0.0, 0.0, 0.3818], ["Ga", 0.1667, 0.3333, 0.3818], ["Ga", 0.3333, 0.6667, 0.3818], ["Ga", 0.3333, 0.1667, 0.3818], ["Ga", 0.5, 0.5, 0.3818], ["Ga", 0.6667, 0.8333, 0.3818], ["Ga", 0.5, 0.0, 0.3818], ["Ga", 0.6667, 0.3333, 0.3818], ["Ga", 0.8333, 0.6667, 0.3818], ["Ga", 0.8333, 0.1667, 0.3818], ["N", 0.1667, 0.6667, 0.368], ["N", 0.3333, 1.0, 0.368], ["N", 0.1667, 0.1667, 0.368], ["N", 0.3333, 0.5, 0.368], ["N", 0.5, 0.8333, 0.368], ["N", 0.5, 0.3333, 0.368], ["N", 0.6667, 0.6667, 0.368], ["N", 0.8333, 1.0, 0.368], ["N", 0.6667, 0.1667, 0.368], ["N", 0.8333, 0.5, 0.368], ["N", 0.0, 0.8333, 0.368], ["N", 1.0, 0.3333, 0.368], ["H", 0.3333, 1.0, 0.3459], ["H", 0.1667, 0.1667, 0.3459], ["H", 0.3333, 0.5, 0.3459], ["H", 0.5, 0.8333, 0.3459], ["H", 0.6667, 0.6667, 0.3459], ["H", 0.6667, 0.1667, 0.3459], ["H", 0.8333, 0.5, 0.3459], ["H", 0.0, 0.8333, 0.3459], ["H", 1.0, 0.3333, 0.3459], ["Ga", 0.0074, 0.4993, 0.0028], ["Ga", 0.1674, 0.8307, 0.9989], ["Ga", 0.998, 0.9948, 0.0002], ["Ga", 0.1717, 0.325, 0.9974], ["Ga", 0.3272, 0.6581, 0.0026], ["Ga", 0.347, 0.1644, 0.0004], ["Ga", 0.5031, 0.5018, 0.0004], ["Ga", 0.6673, 0.8309, 0.001], ["Ga", 0.4963, 0.9904, 0.0013], ["Ga", 0.672, 0.3299, 0.0016], ["Ga", 0.8347, 0.6614, 0.0026], ["Ga", 0.8252, 0.1585, 0.9961], ["N", 0.1669, 0.6673, 0.0158], ["N", 0.3324, 0.9936, 0.0145], ["N", 0.1727, 0.1602, 0.0125], ["N", 0.3317, 0.4919, 0.0141], ["N", 0.4976, 0.8244, 0.0147], ["N", 0.5071, 0.3361, 0.0137], ["N", 0.6701, 0.6667, 0.0145], ["N", 0.8338, 0.0008, 0.0133], ["N", 0.6648, 0.1604, 0.0138], ["N", 0.8375, 0.496, 0.0156], ["N", 0.0013, 0.8301, 0.0139], ["N", 0.9994, 0.3242, 0.0108], ["Ga", 0.1668, 0.6677, 0.0571], ["Ga", 0.3328, 0.9988, 0.0564], ["Ga", 0.1677, 0.1661, 0.0553], ["Ga", 0.3328, 0.4983, 0.0562], ["Ga", 0.4998, 0.8322, 0.0566], ["Ga", 0.5009, 0.3339, 0.0562], ["Ga", 0.6669, 0.6669, 0.0566], ["Ga", 0.8336, 0.0009, 0.0557], ["Ga", 0.6672, 0.1658, 0.056], ["Ga", 0.8338, 0.4995, 0.0571], ["Ga", 0.0011, 0.8334, 0.0561], ["Ga", 0.9997, 0.3307, 0.055], ["N", 0.0, 0.5, 0.0699], ["N", 0.1667, 0.8333, 0.0699], ["N", 0.0, 0.0, 0.0699], ["N", 0.1667, 0.3333, 0.0699], ["N", 0.3333, 0.6667, 0.0699], ["N", 0.3333, 0.1667, 0.0699], ["N", 0.5, 0.5, 0.0699], ["N", 0.6667, 0.8333, 0.0699], ["N", 0.5, 0.0, 0.0699], ["N", 0.6667, 0.3333, 0.0699], ["N", 0.8333, 0.6667, 0.0699], ["N", 0.8333, 0.1667, 0.0699], ["Ga", 0.0, 0.5, 0.1122], ["Ga", 0.1667, 0.8333, 0.1122], ["Ga", 0.0, 0.0, 0.1122], ["Ga", 0.1667, 0.3333, 0.1122], ["Ga", 0.3333, 0.6667, 0.1122], ["Ga", 0.3333, 0.1667, 0.1122], ["Ga", 0.5, 0.5, 0.1122], ["Ga", 0.6667, 0.8333, 0.1122], ["Ga", 0.5, 0.0, 0.1122], ["Ga", 0.6667, 0.3333, 0.1122], ["Ga", 0.8333, 0.6667, 0.1122], ["Ga", 0.8333, 0.1667, 0.1122], ["N", 0.1667, 0.6667, 0.1261], ["N", 0.3333, 1.0, 0.1261], ["N", 0.1667, 0.1667, 0.1261], ["N", 0.3333, 0.5, 0.1261], ["N", 0.5, 0.8333, 0.1261], ["N", 0.5, 0.3333, 0.1261], ["N", 0.6667, 0.6667, 0.1261], ["N", 0.8333, 1.0, 0.1261], ["N", 0.6667, 0.1667, 0.1261], ["N", 0.8333, 0.5, 0.1261], ["N", 0.0, 0.8333, 0.1261], ["N", 1.0, 0.3333, 0.1261], ["Ga", 0.1667, 0.6667, 0.1684], ["Ga", 0.3333, 1.0, 0.1684], ["Ga", 0.1667, 0.1667, 0.1684], ["Ga", 0.3333, 0.5, 0.1684], ["Ga", 0.5, 0.8333, 0.1684], ["Ga", 0.5, 0.3333, 0.1684], ["Ga", 0.6667, 0.6667, 0.1684], ["Ga", 0.8333, 1.0, 0.1684], ["Ga", 0.6667, 0.1667, 0.1684], ["Ga", 0.8333, 0.5, 0.1684], ["Ga", 0.0, 0.8333, 0.1684], ["Ga", 1.0, 0.3333, 0.1684], ["N", 0.0, 0.5, 0.1822], ["N", 0.1667, 0.8333, 0.1822], ["N", 0.0, 0.0, 0.1822], ["N", 0.1667, 0.3333, 0.1822], ["N", 0.3333, 0.6667, 0.1822], ["N", 0.3333, 0.1667, 0.1822], ["N", 0.5, 0.5, 0.1822], ["N", 0.6667, 0.8333, 0.1822], ["N", 0.5, 0.0, 0.1822], ["N", 0.6667, 0.3333, 0.1822], ["N", 0.8333, 0.6667, 0.1822], ["N", 0.8333, 0.1667, 0.1822], ["Ga", 0.0, 0.5, 0.2245], ["Ga", 0.1667, 0.8333, 0.2245], ["Ga", 0.0, 0.0, 0.2245], ["Ga", 0.1667, 0.3333, 0.2245], ["Ga", 0.3333, 0.6667, 0.2245], ["Ga", 0.3333, 0.1667, 0.2245], ["Ga", 0.5, 0.5, 0.2245], ["Ga", 0.6667, 0.8333, 0.2245], ["Ga", 0.5, 0.0, 0.2245], ["Ga", 0.6667, 0.3333, 0.2245], ["Ga", 0.8333, 0.6667, 0.2245], ["Ga", 0.8333, 0.1667, 0.2245], ["N", 0.1667, 0.6667, 0.2383], ["N", 0.3333, 1.0, 0.2383], ["N", 0.1667, 0.1667, 0.2383], ["N", 0.3333, 0.5, 0.2383], ["N", 0.5, 0.8333, 0.2383], ["N", 0.5, 0.3333, 0.2383], ["N", 0.6667, 0.6667, 0.2383], ["N", 0.8333, 1.0, 0.2383], ["N", 0.6667, 0.1667, 0.2383], ["N", 0.8333, 0.5, 0.2383], ["N", 0.0, 0.8333, 0.2383], ["N", 1.0, 0.3333, 0.2383], ["H", 0.3333, 1.0, 0.2603], ["H", 0.1667, 0.1667, 0.2603], ["H", 0.3333, 0.5, 0.2603], ["H", 0.5, 0.8333, 0.2603], ["H", 0.6667, 0.6667, 0.2603], ["H", 0.6667, 0.1667, 0.2603], ["H", 0.8333, 0.5, 0.2603], ["H", 0.0, 0.8333, 0.2603], ["H", 1.0, 0.3333, 0.2603], ["N", 0.6643, 0.8428, 0.6494], ["La", 0.8231, 0.0728, 0.9035], ["La", 0.1647, 0.1361, 0.7963], ["Be", 0.8842, 0.7558, 0.8076], ["La", 0.79, 0.0009, 0.8235], ["O", 0.0667, 0.661, 0.7291], ["O", 0.3439, 0.2891, 0.691], ["O", 0.3708, 0.254, 0.7447], ["Be", 0.8614, 0.506, 0.9602], ["O", 0.9167, 0.4598, 0.7914], ["O", 0.2416, 0.8429, 0.774], ["O", 0.7173, 0.3119, 0.8317], ["Be", 0.9848, 0.2514, 0.8555], ["La", 0.994, 0.3138, 0.6728], ["Be", 0.0983, 0.7968, 0.757], ["O", 0.027, 0.1546, 0.7604], ["N", 0.7064, 0.1086, 0.7935], ["La", 0.0512, 0.9445, 0.8623], ["La", 0.4752, 0.1488, 0.6707], ["O", 0.6606, 0.8427, 0.9611], ["O", 0.2588, 0.899, 0.8486], ["O", 0.0537, 0.8339, 0.9079], ["La", 0.9541, 0.5801, 0.8881], ["O", 0.8699, 0.3447, 0.9167], ["La", 0.5651, 0.4352, 0.7703], ["Be", 0.3796, 0.6449, 0.7604], ["N", 0.7872, 0.4857, 0.7456], ["Be", 0.7386, 0.2513, 0.9386], ["O", 0.1777, 0.3015, 0.9578], ["O", 0.0011, 0.1249, 0.6986], ["O", 0.4961, 0.9718, 0.962], ["Be", 0.6525, 0.2115, 0.8043], ["La", 0.84, 0.7897, 0.9317], ["O", 0.0481, 0.1852, 0.8349], ["O", 0.198, 0.3517, 0.647], ["La", 0.2062, 0.332, 0.7318], ["N", 0.9919, 0.8726, 0.6907], ["O", 0.7084, 0.6716, 0.8038], ["Be", 0.8865, 0.5555, 0.7724], ["Be", 0.4049, 0.6616, 0.7053], ["O", 0.8164, 0.1391, 0.646], ["Be", 0.6846, 0.1971, 0.8554], ["O", 0.4697, 0.5284, 0.8975], ["O", 0.4585, 0.6484, 0.7889], ["Be", 0.3645, 0.0611, 0.8484], ["O", 0.3355, 0.1943, 0.6421], ["La", 0.6629, 0.6348, 0.6746], ["O", 0.2746, 0.6347, 0.8444], ["Be", 0.9891, 0.8061, 0.6593], ["O", 0.3412, 0.9811, 0.9153], ["Be", 0.3811, 0.5017, 0.804], ["La", 0.2928, 0.3235, 0.8686], ["O", 0.3158, 0.3726, 0.7865], ["Be", 0.808, 0.9926, 0.6488], ["O", 0.0767, 0.1334, 0.8975], ["Be", 0.1336, 0.9269, 0.7098], ["O", 0.7307, 0.3577, 0.9624], ["O", 0.2862, 0.9583, 0.7011], ["La", 0.4034, 0.0476, 0.7487], ["Be", 0.1912, 0.8324, 0.9225], ["O", 0.2918, 0.1426, 0.8396], ["O", 0.2248, 0.5517, 0.7541], ["Be", 0.3188, 0.5172, 0.6573], ["O", 0.9597, 0.007, 0.6451], ["Be", 0.4539, 0.065, 0.9433], ["La", 0.0945, 0.4123, 0.9281], ["Be", 0.1022, 0.5399, 0.7368], ["O", 0.3982, 0.1633, 0.9617], ["Be", 0.9048, 0.5722, 0.7209], ["O", 0.5849, 0.181, 0.9227], ["O", 0.6836, 0.3724, 0.6468], ["Be", 0.6263, 0.9658, 0.9495], ["Be", 0.0055, 0.0148, 0.6777], ["O", 0.5736, 0.4926, 0.7174], ["Be", 0.1698, 0.6732, 0.9509], ["O", 0.0002, 0.4942, 0.8442], ["O", 0.5769, 0.2692, 0.7129], ["O", 0.5138, 0.5265, 0.961], ["O", 0.426, 0.515, 0.8358], ["O", 0.817, 0.5252, 0.692], ["La", 0.9062, 0.9519, 0.7383], ["Be", 0.4232, 0.6565, 0.8384], ["O", 0.1087, 0.3827, 0.8743], ["O", 0.0114, 0.5309, 0.9622], ["Be", 0.1384, 0.504, 0.8543], ["La", 0.1907, 0.0995, 0.9355], ["O", 0.3146, 0.6456, 0.6434], ["Be", 0.4636, 0.1323, 0.8984], ["O", 0.9224, 0.7067, 0.8419], ["O", 0.4755, 0.9566, 0.6457], ["N", 0.6036, 0.012, 0.7376], ["O", 0.963, 0.7155, 0.7805], ["O", 0.5112, 0.1067, 0.865], ["O", 0.9769, 0.5017, 0.6486], ["La", 0.1357, 0.712, 0.8139], ["Be", 0.6524, 0.9853, 0.7691], ["La", 0.4594, 0.6699, 0.9339], ["O", 0.7726, 0.1304, 0.9553], ["O", 0.8524, 0.6695, 0.6453], ["O", 0.4571, 0.4925, 0.6475], ["O", 0.1736, 0.8161, 0.959], ["Be", 0.3281, 0.3151, 0.6587], ["O", 0.0062, 0.3934, 0.7217], ["Be", 0.8326, 0.5011, 0.6582], ["O", 0.1296, 0.8328, 0.6444], ["La", 0.7899, 0.2649, 0.7507], ["La", 0.6667, 0.648, 0.8593], ["O", 0.4777, 0.7121, 0.7344], ["La", 0.4012, 0.8465, 0.8793], ["Be", 0.534, 0.8638, 0.6593], ["O", 0.2754, 0.6234, 0.9639], ["O", 0.9623, 0.9228, 0.8114], ["O", 0.5556, 0.7897, 0.8477], ["O", 0.5673, 0.2384, 0.7812], ["Be", 0.6254, 0.7342, 0.7889], ["O", 0.9824, 0.9732, 0.9605], ["O", 0.7535, 0.5765, 0.901], ["Be", 0.6885, 0.4377, 0.7157], ["O", 0.3938, 0.2313, 0.8995], ["O", 0.7059, 0.8779, 0.7747], ["O", 0.8204, 0.8672, 0.8813], ["Be", 0.5323, 0.8666, 0.7222], ["O", 0.2923, 0.5288, 0.6918], ["La", 0.5665, 0.3983, 0.9292], ["Be", 0.4547, 0.3239, 0.7147], ["O", 0.1116, 0.9383, 0.7435], ["La", 0.2176, 0.7409, 0.6762], ["N", 0.8119, 0.1646, 0.8609], ["O", 0.5911, 0.9088, 0.915], ["N", 0.1888, 0.674, 0.9129], ["O", 0.8281, 0.6247, 0.9628], ["Be", 0.8731, 0.4137, 0.8228], ["O", 0.4668, 0.8109, 0.6904]]}, "structure_after_r2scan": {"lattice_angstrom": [[9.567, 5.524, 0.0], [-9.567, 5.524, 0.0], [0.0, 0.0, 46.279]], "sites_fractional": [["Ga", 0.9956, 0.5044, 0.6074], ["Ga", 0.1577, 0.8376, 0.6051], ["Ga", 0.992, 0.9998, 0.6055], ["Ga", 0.1673, 0.3357, 0.6061], ["Ga", 0.3318, 0.6692, 0.6046], ["Ga", 0.3288, 0.1693, 0.6039], ["Ga", 0.4928, 0.4981, 0.6066], ["Ga", 0.6569, 0.8288, 0.609], ["Ga", 0.4926, 0.9934, 0.6062], ["Ga", 0.6661, 0.3398, 0.6068], ["Ga", 0.8301, 0.6681, 0.6057], ["Ga", 0.8266, 0.1641, 0.6063], ["N", 0.1629, 0.6698, 0.5931], ["N", 0.3293, 0.001, 0.5923], ["N", 0.1589, 0.1661, 0.5921], ["N", 0.33, 0.5009, 0.5914], ["N", 0.4978, 0.8331, 0.5912], ["N", 0.4991, 0.3367, 0.5918], ["N", 0.6606, 0.6649, 0.5936], ["N", 0.8248, 0.9973, 0.5921], ["N", 0.6604, 0.1671, 0.5938], ["N", 0.8321, 0.5031, 0.5918], ["N", 0.9918, 0.8352, 0.591], ["N", 0.997, 0.3353, 0.5942], ["Ga", 0.166, 0.6668, 0.5505], ["Ga", 0.3333, 1.0, 0.5501], ["Ga", 0.165, 0.1664, 0.5499], ["Ga", 0.3334, 0.5001, 0.5498], ["Ga", 0.5008, 0.8336, 0.5499], ["Ga", 0.5009, 0.3347, 0.5501], ["Ga", 0.6657, 0.6669, 0.5509], ["Ga", 0.8315, 0.9989, 0.5504], ["Ga", 0.6656, 0.1668, 0.5509], ["Ga", 0.8333, 0.5005, 0.5501], ["Ga", 0.9986, 0.8335, 0.5496], ["Ga", 0.9997, 0.3337, 0.551], ["N", 0.0, 0.5, 0.5363], ["N", 0.1667, 0.8333, 0.5363], ["N", 0.0, 0.0, 0.5363], ["N", 0.1667, 0.3333, 0.5363], ["N", 0.3333, 0.6667, 0.5363], ["N", 0.3333, 0.1667, 0.5363], ["N", 0.5, 0.5, 0.5363], ["N", 0.6667, 0.8333, 0.5363], ["N", 0.5, 0.0, 0.5363], ["N", 0.6667, 0.3333, 0.5363], ["N", 0.8333, 0.6667, 0.5363], ["N", 0.8333, 0.1667, 0.5363], ["Ga", 0.0, 0.5, 0.494], ["Ga", 0.1667, 0.8333, 0.494], ["Ga", 0.0, 0.0, 0.494], ["Ga", 0.1667, 0.3333, 0.494], ["Ga", 0.3333, 0.6667, 0.494], ["Ga", 0.3333, 0.1667, 0.494], ["Ga", 0.5, 0.5, 0.494], ["Ga", 0.6667, 0.8333, 0.494], ["Ga", 0.5, 0.0, 0.494], ["Ga", 0.6667, 0.3333, 0.494], ["Ga", 0.8333, 0.6667, 0.494], ["Ga", 0.8333, 0.1667, 0.494], ["N", 0.1667, 0.6667, 0.4802], ["N", 0.3333, 1.0, 0.4802], ["N", 0.1667, 0.1667, 0.4802], ["N", 0.3333, 0.5, 0.4802], ["N", 0.5, 0.8333, 0.4802], ["N", 0.5, 0.3333, 0.4802], ["N", 0.6667, 0.6667, 0.4802], ["N", 0.8333, 1.0, 0.4802], ["N", 0.6667, 0.1667, 0.4802], ["N", 0.8333, 0.5, 0.4802], ["N", 0.0, 0.8333, 0.4802], ["N", 1.0, 0.3333, 0.4802], ["Ga", 0.1667, 0.6667, 0.4379], ["Ga", 0.3333, 1.0, 0.4379], ["Ga", 0.1667, 0.1667, 0.4379], ["Ga", 0.3333, 0.5, 0.4379], ["Ga", 0.5, 0.8333, 0.4379], ["Ga", 0.5, 0.3333, 0.4379], ["Ga", 0.6667, 0.6667, 0.4379], ["Ga", 0.8333, 1.0, 0.4379], ["Ga", 0.6667, 0.1667, 0.4379], ["Ga", 0.8333, 0.5, 0.4379], ["Ga", 0.0, 0.8333, 0.4379], ["Ga", 1.0, 0.3333, 0.4379], ["N", 0.0, 0.5, 0.4241], ["N", 0.1667, 0.8333, 0.4241], ["N", 0.0, 0.0, 0.4241], ["N", 0.1667, 0.3333, 0.4241], ["N", 0.3333, 0.6667, 0.4241], ["N", 0.3333, 0.1667, 0.4241], ["N", 0.5, 0.5, 0.4241], ["N", 0.6667, 0.8333, 0.4241], ["N", 0.5, 0.0, 0.4241], ["N", 0.6667, 0.3333, 0.4241], ["N", 0.8333, 0.6667, 0.4241], ["N", 0.8333, 0.1667, 0.4241], ["Ga", 0.0, 0.5, 0.3818], ["Ga", 0.1667, 0.8333, 0.3818], ["Ga", 0.0, 0.0, 0.3818], ["Ga", 0.1667, 0.3333, 0.3818], ["Ga", 0.3333, 0.6667, 0.3818], ["Ga", 0.3333, 0.1667, 0.3818], ["Ga", 0.5, 0.5, 0.3818], ["Ga", 0.6667, 0.8333, 0.3818], ["Ga", 0.5, 0.0, 0.3818], ["Ga", 0.6667, 0.3333, 0.3818], ["Ga", 0.8333, 0.6667, 0.3818], ["Ga", 0.8333, 0.1667, 0.3818], ["N", 0.1667, 0.6667, 0.368], ["N", 0.3333, 1.0, 0.368], ["N", 0.1667, 0.1667, 0.368], ["N", 0.3333, 0.5, 0.368], ["N", 0.5, 0.8333, 0.368], ["N", 0.5, 0.3333, 0.368], ["N", 0.6667, 0.6667, 0.368], ["N", 0.8333, 1.0, 0.368], ["N", 0.6667, 0.1667, 0.368], ["N", 0.8333, 0.5, 0.368], ["N", 0.0, 0.8333, 0.368], ["N", 1.0, 0.3333, 0.368], ["H", 0.3333, 1.0, 0.3459], ["H", 0.1667, 0.1667, 0.3459], ["H", 0.3333, 0.5, 0.3459], ["H", 0.5, 0.8333, 0.3459], ["H", 0.6667, 0.6667, 0.3459], ["H", 0.6667, 0.1667, 0.3459], ["H", 0.8333, 0.5, 0.3459], ["H", 0.0, 0.8333, 0.3459], ["H", 1.0, 0.3333, 0.3459], ["Ga", 0.0095, 0.502, 0.0026], ["Ga", 0.1697, 0.8327, 0.999], ["Ga", 0.0007, 0.9974, 0.0], ["Ga", 0.1729, 0.3268, 0.9976], ["Ga", 0.3293, 0.6599, 0.0025], ["Ga", 0.3494, 0.1667, 0.0003], ["Ga", 0.5039, 0.5034, 0.0002], ["Ga", 0.6694, 0.8331, 0.0009], ["Ga", 0.4982, 0.9925, 0.0011], ["Ga", 0.6741, 0.332, 0.0015], ["Ga", 0.8361, 0.6636, 0.0022], ["Ga", 0.8272, 0.1605, 0.9963], ["N", 0.1692, 0.6693, 0.0158], ["N", 0.3347, 0.9958, 0.0145], ["N", 0.1749, 0.1622, 0.0126], ["N", 0.3332, 0.4937, 0.0142], ["N", 0.4996, 0.8265, 0.0146], ["N", 0.5093, 0.3383, 0.0138], ["N", 0.6714, 0.6682, 0.0144], ["N", 0.8361, 0.0027, 0.0134], ["N", 0.6667, 0.1624, 0.0139], ["N", 0.8396, 0.4986, 0.0156], ["N", 0.0031, 0.8319, 0.0138], ["N", 0.001, 0.3267, 0.0111], ["Ga", 0.167, 0.668, 0.057], ["Ga", 0.333, 0.999, 0.0562], ["Ga", 0.1681, 0.1663, 0.0553], ["Ga", 0.3329, 0.4985, 0.0561], ["Ga", 0.4999, 0.8325, 0.0564], ["Ga", 0.5012, 0.3343, 0.056], ["Ga", 0.6671, 0.6671, 0.0564], ["Ga", 0.8339, 0.0012, 0.0556], ["Ga", 0.6672, 0.166, 0.0559], ["Ga", 0.834, 0.4999, 0.057], ["Ga", 0.0011, 0.8335, 0.0559], ["Ga", 0.9997, 0.331, 0.0549], ["N", 0.0, 0.5, 0.0699], ["N", 0.1667, 0.8333, 0.0699], ["N", 0.0, 0.0, 0.0699], ["N", 0.1667, 0.3333, 0.0699], ["N", 0.3333, 0.6667, 0.0699], ["N", 0.3333, 0.1667, 0.0699], ["N", 0.5, 0.5, 0.0699], ["N", 0.6667, 0.8333, 0.0699], ["N", 0.5, 0.0, 0.0699], ["N", 0.6667, 0.3333, 0.0699], ["N", 0.8333, 0.6667, 0.0699], ["N", 0.8333, 0.1667, 0.0699], ["Ga", 0.0, 0.5, 0.1122], ["Ga", 0.1667, 0.8333, 0.1122], ["Ga", 0.0, 0.0, 0.1122], ["Ga", 0.1667, 0.3333, 0.1122], ["Ga", 0.3333, 0.6667, 0.1122], ["Ga", 0.3333, 0.1667, 0.1122], ["Ga", 0.5, 0.5, 0.1122], ["Ga", 0.6667, 0.8333, 0.1122], ["Ga", 0.5, 0.0, 0.1122], ["Ga", 0.6667, 0.3333, 0.1122], ["Ga", 0.8333, 0.6667, 0.1122], ["Ga", 0.8333, 0.1667, 0.1122], ["N", 0.1667, 0.6667, 0.1261], ["N", 0.3333, 1.0, 0.1261], ["N", 0.1667, 0.1667, 0.1261], ["N", 0.3333, 0.5, 0.1261], ["N", 0.5, 0.8333, 0.1261], ["N", 0.5, 0.3333, 0.1261], ["N", 0.6667, 0.6667, 0.1261], ["N", 0.8333, 1.0, 0.1261], ["N", 0.6667, 0.1667, 0.1261], ["N", 0.8333, 0.5, 0.1261], ["N", 0.0, 0.8333, 0.1261], ["N", 1.0, 0.3333, 0.1261], ["Ga", 0.1667, 0.6667, 0.1684], ["Ga", 0.3333, 1.0, 0.1684], ["Ga", 0.1667, 0.1667, 0.1684], ["Ga", 0.3333, 0.5, 0.1684], ["Ga", 0.5, 0.8333, 0.1684], ["Ga", 0.5, 0.3333, 0.1684], ["Ga", 0.6667, 0.6667, 0.1684], ["Ga", 0.8333, 1.0, 0.1684], ["Ga", 0.6667, 0.1667, 0.1684], ["Ga", 0.8333, 0.5, 0.1684], ["Ga", 0.0, 0.8333, 0.1684], ["Ga", 1.0, 0.3333, 0.1684], ["N", 0.0, 0.5, 0.1822], ["N", 0.1667, 0.8333, 0.1822], ["N", 0.0, 0.0, 0.1822], ["N", 0.1667, 0.3333, 0.1822], ["N", 0.3333, 0.6667, 0.1822], ["N", 0.3333, 0.1667, 0.1822], ["N", 0.5, 0.5, 0.1822], ["N", 0.6667, 0.8333, 0.1822], ["N", 0.5, 0.0, 0.1822], ["N", 0.6667, 0.3333, 0.1822], ["N", 0.8333, 0.6667, 0.1822], ["N", 0.8333, 0.1667, 0.1822], ["Ga", 0.0, 0.5, 0.2245], ["Ga", 0.1667, 0.8333, 0.2245], ["Ga", 0.0, 0.0, 0.2245], ["Ga", 0.1667, 0.3333, 0.2245], ["Ga", 0.3333, 0.6667, 0.2245], ["Ga", 0.3333, 0.1667, 0.2245], ["Ga", 0.5, 0.5, 0.2245], ["Ga", 0.6667, 0.8333, 0.2245], ["Ga", 0.5, 0.0, 0.2245], ["Ga", 0.6667, 0.3333, 0.2245], ["Ga", 0.8333, 0.6667, 0.2245], ["Ga", 0.8333, 0.1667, 0.2245], ["N", 0.1667, 0.6667, 0.2383], ["N", 0.3333, 1.0, 0.2383], ["N", 0.1667, 0.1667, 0.2383], ["N", 0.3333, 0.5, 0.2383], ["N", 0.5, 0.8333, 0.2383], ["N", 0.5, 0.3333, 0.2383], ["N", 0.6667, 0.6667, 0.2383], ["N", 0.8333, 1.0, 0.2383], ["N", 0.6667, 0.1667, 0.2383], ["N", 0.8333, 0.5, 0.2383], ["N", 0.0, 0.8333, 0.2383], ["N", 1.0, 0.3333, 0.2383], ["H", 0.3333, 1.0, 0.2603], ["H", 0.1667, 0.1667, 0.2603], ["H", 0.3333, 0.5, 0.2603], ["H", 0.5, 0.8333, 0.2603], ["H", 0.6667, 0.6667, 0.2603], ["H", 0.6667, 0.1667, 0.2603], ["H", 0.8333, 0.5, 0.2603], ["H", 0.0, 0.8333, 0.2603], ["H", 1.0, 0.3333, 0.2603], ["N", 0.6524, 0.8405, 0.6507], ["La", 0.8341, 0.0851, 0.9042], ["La", 0.1684, 0.1413, 0.7935], ["Be", 0.8993, 0.7605, 0.8097], ["La", 0.799, 0.0027, 0.8245], ["O", 0.082, 0.6474, 0.7188], ["O", 0.3635, 0.2993, 0.6917], ["O", 0.3849, 0.2566, 0.7469], ["Be", 0.8655, 0.5107, 0.96], ["O", 0.9344, 0.4679, 0.7924], ["O", 0.2488, 0.895, 0.7804], ["O", 0.7291, 0.3179, 0.8316], ["Be", 0.9967, 0.2546, 0.856], ["La", 0.0006, 0.3254, 0.6731], ["Be", 0.1057, 0.8519, 0.7668], ["O", 0.0118, 0.1572, 0.7592], ["N", 0.7097, 0.1056, 0.7945], ["La", 0.0642, 0.9583, 0.8616], ["La", 0.4794, 0.1545, 0.6705], ["O", 0.6646, 0.8463, 0.9611], ["O", 0.2691, 0.9086, 0.8497], ["O", 0.0644, 0.846, 0.9087], ["La", 0.9658, 0.5934, 0.8884], ["O", 0.8769, 0.3496, 0.9176], ["La", 0.5932, 0.4448, 0.7713], ["Be", 0.4452, 0.6593, 0.7516], ["N", 0.8119, 0.4903, 0.7451], ["Be", 0.7443, 0.2569, 0.9389], ["O", 0.176, 0.303, 0.9581], ["O", 0.0129, 0.1358, 0.6958], ["O", 0.5013, 0.9761, 0.9619], ["Be", 0.6616, 0.2128, 0.8049], ["La", 0.8469, 0.7979, 0.9311], ["O", 0.0579, 0.186, 0.8359], ["O", 0.2018, 0.3629, 0.6464], ["La", 0.2169, 0.3269, 0.73], ["N", 0.9908, 0.8747, 0.6924], ["O", 0.7289, 0.6756, 0.806], ["Be", 0.9089, 0.5635, 0.7721], ["Be", 0.3857, 0.6599, 0.7086], ["O", 0.8318, 0.138, 0.6461], ["Be", 0.6954, 0.204, 0.8555], ["O", 0.4762, 0.5383, 0.8962], ["O", 0.4936, 0.6294, 0.7803], ["Be", 0.376, 0.0707, 0.8475], ["O", 0.3351, 0.1984, 0.6425], ["La", 0.6519, 0.6351, 0.679], ["O", 0.283, 0.64, 0.8452], ["Be", 0.9766, 0.8226, 0.658], ["O", 0.3496, 0.9889, 0.9154], ["Be", 0.3849, 0.5029, 0.7992], ["La", 0.302, 0.3289, 0.8666], ["O", 0.2827, 0.3775, 0.7831], ["Be", 0.8026, 0.984, 0.65], ["O", 0.0873, 0.1443, 0.8977], ["Be", 0.1303, 0.9363, 0.7129], ["O", 0.7349, 0.3625, 0.9626], ["O", 0.2837, 0.9732, 0.7039], ["La", 0.4315, 0.0605, 0.7486], ["Be", 0.2014, 0.8405, 0.9227], ["O", 0.3065, 0.1534, 0.8373], ["O", 0.2928, 0.6087, 0.7414], ["Be", 0.3293, 0.5274, 0.657], ["O", 0.9481, 0.9747, 0.6455], ["Be", 0.4607, 0.0707, 0.9432], ["La", 0.102, 0.4175, 0.9278], ["Be", 0.1388, 0.5539, 0.7302], ["O", 0.4042, 0.1685, 0.9618], ["Be", 0.9197, 0.5711, 0.718], ["O", 0.5921, 0.1872, 0.9227], ["O", 0.6839, 0.3682, 0.6463], ["Be", 0.6325, 0.9713, 0.9494], ["Be", 0.0098, 0.0167, 0.6778], ["O", 0.588, 0.4883, 0.7207], ["Be", 0.1759, 0.6786, 0.9509], ["O", 0.0101, 0.5028, 0.8452], ["O", 0.5848, 0.2658, 0.7135], ["O", 0.5118, 0.5265, 0.9608], ["O", 0.4305, 0.5187, 0.8315], ["O", 0.8176, 0.5174, 0.6915], ["La", 0.8885, 0.9581, 0.7355], ["Be", 0.4274, 0.6539, 0.8398], ["O", 0.1185, 0.3875, 0.8741], ["O", 0.0162, 0.5375, 0.9622], ["Be", 0.1462, 0.5097, 0.8549], ["La", 0.1976, 0.1032, 0.9347], ["O", 0.3496, 0.6728, 0.6443], ["Be", 0.4726, 0.1395, 0.8981], ["O", 0.941, 0.7151, 0.8428], ["O", 0.4638, 0.955, 0.6457], ["N", 0.6381, 0.0142, 0.7364], ["O", 0.9771, 0.7221, 0.7818], ["O", 0.5216, 0.1143, 0.8649], ["O", 0.9775, 0.5071, 0.6476], ["La", 0.1489, 0.7235, 0.8159], ["Be", 0.6674, 0.9872, 0.7695], ["La", 0.4643, 0.6761, 0.9337], ["O", 0.7759, 0.1343, 0.9557], ["O", 0.8418, 0.6688, 0.6462], ["O", 0.4609, 0.4919, 0.6474], ["O", 0.1814, 0.8215, 0.9592], ["Be", 0.3407, 0.325, 0.6592], ["O", 0.0382, 0.3949, 0.7238], ["Be", 0.8306, 0.5045, 0.6576], ["O", 0.1203, 0.8457, 0.6435], ["La", 0.8251, 0.2714, 0.7538], ["La", 0.6764, 0.6552, 0.8594], ["O", 0.5457, 0.7245, 0.7249], ["La", 0.4123, 0.8559, 0.8795], ["Be", 0.496, 0.8315, 0.6579], ["O", 0.2803, 0.6275, 0.9639], ["O", 0.9766, 0.9272, 0.8121], ["O", 0.5608, 0.7898, 0.8469], ["O", 0.5846, 0.2448, 0.7814], ["Be", 0.6483, 0.733, 0.789], ["O", 0.9888, 0.9788, 0.9605], ["O", 0.7605, 0.5825, 0.9009], ["Be", 0.7025, 0.4337, 0.7165], ["O", 0.4024, 0.238, 0.8985], ["O", 0.7166, 0.879, 0.7769], ["O", 0.8287, 0.875, 0.8805], ["Be", 0.559, 0.8751, 0.7175], ["O", 0.3023, 0.5273, 0.6902], ["La", 0.5723, 0.4042, 0.929], ["Be", 0.4687, 0.3238, 0.7168], ["O", 0.1017, 0.9574, 0.746], ["La", 0.2103, 0.7612, 0.6764], ["N", 0.8233, 0.1716, 0.8615], ["O", 0.6002, 0.9172, 0.915], ["N", 0.1989, 0.6833, 0.9132], ["O", 0.8312, 0.6292, 0.9624], ["Be", 0.8859, 0.4209, 0.8237], ["O", 0.4414, 0.8147, 0.693]]}, "definitions": "The barrier for holes is the channel's valence edge less the insulator's, and that for electrons is the insulator's conduction edge less the channel's. By our own rule, the glass's valence edge passes over one filled level for every 20 anions, which in oxides usually puts it 0.2 to 0.7 eV under the highest, and with nitrogen can put it further. Its conduction edge passes over up to as many empty levels that are spread over fewer than ten atoms.", "run_times": ["r²SCAN and HSE06 on the channel's crystal (4 atoms): 11 s on 16 vCPUs (Intel Xeon).", "melt, quench and vibrations of the glass with PET-MAD, 6 runs (118 atoms): 1,017 to 1,913 s each on 4 vCPUs (AMD EPYC, Intel Xeon).", "r²SCAN relaxation of the glass in the DFT code, 6 runs (118 atoms): 192 to 790 s each on 16 vCPUs (AMD EPYC, Intel Xeon).", "levels of the glass in the DFT code, once with HSE06 and twice with dielectric-dependent PBE0, 6 runs (118 atoms): 216 to 395 s each on 16 vCPUs (AMD EPYC, Intel Xeon).", "melt and quench of the insulator on the channel with PET-MAD, 10 runs (301 atoms): 750 to 2,170 s each on 16 vCPUs (AMD EPYC, Intel Xeon).", "r²SCAN relaxation of the stack in the DFT code, 10 runs (391 atoms): 477 to 1,384 s each on 16 vCPUs (AMD EPYC, Intel Xeon)."]}